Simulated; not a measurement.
{"formula": "Nd3Si2S8Br", "space_group": "C2/c", "property": "refractive index and optical absorption", "method": {"name": "r²SCAN by independent particles, moved to HSE06's gap, without excitons, local fields, phonons or spin–orbit coupling", "program": "our DFT code"}, "notes": ["The 4f electrons of Nd are held in the core, so every transition from or to them is missing, and the real crystal can absorb light below these onsets.", "The onsets share the error of HSE06's gap. In our tests on six semiconductors with 4f electrons in the core, HSE06's gap was narrower than the measured one, mostly an edge of absorption, by 0.35 eV on average and by up to 0.6.", "The remaining notes are on the crystal's structure and ground state.", "Nd is calculated as trivalent, with its 4f electrons held in the core, so their moment and levels are left out. Its PAW file is pslibrary's, regenerated with an added f projector that was set by agreement with VASP.", "The gap in r²SCAN is usually too narrow, but the 4f levels that are left out, above all Pr's and Tb's, can really lie inside a wide gap, and make the real one narrower still."], "structure": {"cell": {"a": 15.751, "b": 7.724, "c": 10.954, "beta": 97.38}, "sites": [["Nd", "4e", 0, 0.1098, 0.25], ["Nd", "8f", 0.1959, 0.3782, 0.6844], ["Si", "8f", 0.1599, 0.0343, 0.0299], ["S", "8f", 0.0666, 0.1566, 0.5485], ["S", "8f", 0.1454, 0.2485, 0.1446], ["S", "8f", 0.1483, 0.0944, 0.8403], ["S", "8f", 0.2165, 0.4289, 0.4151], ["Br", "4e", 0, 0.5053, 0.25]], "relaxed_in": "r²SCAN", "starting_structure": "a measured one from the Crystallography Open Database"}, "values": {"refractive_index_at_long_wavelengths": 2.38, "electronic_permittivity": 5.65, "refractive_index_at_589_nm": 2.49, "refractive_index_at_589_nm_by_polarisation": {"at 9° from a": 2.47, "along b": 2.48, "nearly perpendicular to the ab plane": 2.51}, "birefringence_at_long_wavelengths": 0.028, "birefringence_at_589_nm": 0.035, "abbe_number": 17, "onset_of_direct_absorption_at_1_per_μm_eV": 3.89, "onset_above_band_gap_eV": 0.23, "onset_of_direct_absorption_at_10_per_μm_eV": 4.21, "direct_absorption_at_589_nm_per_μm": 0, "efficiency_of_an_ideal_solar_cell_0.5_μm_thick_by_direct_absorption_percent": 0.2}, "ground_state": {"method": "r²SCAN", "program": "our DFT code", "energy_above_hull_meV_per_atom": 0, "magnetic_order_without_4f_moments": "none"}, "notes_on_the_results": {"notes": ["Every transition is moved up by 0.56 eV, which makes the least direct gap 3.67 eV, as in HSE06. That is also its band gap, to within 0.02 eV.", "The transition across r²SCAN's least direct gap, at Γ, is forbidden or nearly so: its Kane energy 2|p|²/m is under 0.01 eV. The first transition at that point whose mean Kane energy is 1 eV or more lies 0.85 eV higher.", "Some polarisation reaches 1 per μm at 3.83 eV, and at 3.99 eV all of them do, a spread of 0.16 eV. The first polarisation lies at 18° from a and the last at 41° from c, 60° apart.", "Up to 11 eV, the mean ε₂, smoothed, has a peak of 9.3 at 6.0 eV."], "on_the_method": {"known_error": "We have no test with 4f electrons held in the core, and in our tests on 54 other crystals with direct gaps over 1.2 eV, it missed the refractive index measured below the gap by 3% on average."}}, "run_times": {"this_property": ["Our DFT code, HSE06 single point with band energies (28 atoms, 15 k-points, bands at 7 k-points): 4.8 min on 32 vCPUs (AMD EPYC).", "Our DFT code, r²SCAN single point with independent-particle optics, 2 runs (28 atoms, 30 k-points): 15 s (1 k-point for the optics, 85 empty bands) and 5.8 min (152 empty bands) on 16 vCPUs (AMD EPYC).", "Together these used 4.2 vCPU-hours."]}}